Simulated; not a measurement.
{"formula": "Mg5Ag4", "space_group": "P6_3/mcm", "property": "electric field gradients and quadrupole couplings", "method": {"name": "r²SCAN", "program": "dft", "known_error": "In our tests on 74 crystals, 83 quadrupole couplings of various elements lay typically 10% from the measured ones, and within 25% four times in five, though small ones can be far off."}, "notes": ["The gradients are for atoms at rest. Vzz is the tensor's principal value of largest size. A coupling is the size of eQVzz/h, for the isotope's tabulated quadrupole moment Q (Stone, IAEA, INDC(NDS)-0833, 2021). A site's number counts its element's sites in the structure's order."], "caution": "Some of these results are doubtful; see the notes after them.", "structure": {"cell": {"a": 8.219, "c": 5.758}, "sites": [["Mg", "4d", "1/3", "2/3", 0], ["Mg", "6g", 0.2971, 0, 0.25], ["Ag", "2b", 0, 0, 0], ["Ag", "6g", 0.6314, 0, 0.25]], "relaxed_in": "r²SCAN", "starting_structure": "a calculated one from the Alexandria database"}, "values": {"sites": {"Mg1": {"Vzz_1e21_V_per_m2": -0.59, "asymmetry": 0.0, "Vzz_axis": "along c (towards a neighbouring Mg)", "isotope": "25Mg", "quadrupole_coupling_size_MHz": 2.83, "highest_NQR_line_MHz": 0.85}, "Mg2": {"Vzz_1e21_V_per_m2": 0.56, "asymmetry": 0.71, "Vzz_axis": "along c (towards a neighbouring Ag)", "isotope": "25Mg", "quadrupole_coupling_size_MHz": 2.69, "highest_NQR_line_MHz": 0.748}, "Ag1": {"Vzz_1e21_V_per_m2": -6.86, "asymmetry": 0.0}, "Ag2": {"Vzz_1e21_V_per_m2": null}}}, "ground_state": {"method": "r²SCAN", "program": "dft", "energy_above_hull_meV_per_atom": 37, "magnetic_order": "none"}, "notes_on_the_results": {"notes": ["In 10²¹ V/m², Vzz comes out as −1.01 (asymmetry 0.80) at Ag2. That isn't given as a value, since it changes much with the k-points.", "At Mg1, a coarser mesh of k-points changes the gradient by 19%.", "At Mg2, a coarser mesh of k-points changes the gradient by 10%.", "At Ag1, a coarser mesh of k-points may change the gradient by up to a quarter, or by 0.04 × 10²¹ V/m² where it is small."]}, "run_times": {"this_property": ["r²SCAN single point with electric field gradients (18 atoms, 704 k-points): 10 s on 16 vCPUs (AMD EPYC).", "r²SCAN single point with electric field gradients (18 atoms, 324 k-points): 47 s on 4 vCPUs (Intel Xeon).", "Together these used 5.8 vCPU-minutes."]}}